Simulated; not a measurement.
{"formula": "RbNiRhBr6", "space_group": "P312", "property": "orbital make-up of the electronic states", "method": {"name": "r²SCAN+U+rVV10 (U = 2.4 eV on Ni), with Löwdin's projections of the states", "program": "our DFT code", "known_error": "In our tests on eleven compounds of Cr to Ni, VASP's U, which acts on other orbitals than our DFT code's, gave the d states 1 to 9 points more of the valence edge, in one made the lowest empty state another band's, and moved the d states' centre up by up to 0.4 eV and the anion's p down by up to 0.6 in the five where those were compared, while another choice of orbitals often changes a share by 10 to 60% of itself."}, "notes": ["Our DFT code projects the states on free atoms' orbitals, made orthogonal by Löwdin's method, and our own script averages over energy, so counts and shares are approximate.", "A shell's centre is the mean energy of the middle 80% of its filled states, over all its element's atoms, and its marks are the means around their 10% and 90% points. Its count includes its share of the bonds, so a formally empty shell has one too.", "Energies are from the valence-band top, and states are counted down to −12 eV, or −17 for Rb 4p and Br 4p. A shell may have gaps between its marks, so its centre is a mean and needn't be a level. Weight in a distant band can pull a mark far out, and the centre too.", "The U lowers the filled states of the shell that it acts on and raises the empty ones, so these figures depend on its size.", "The shares of the highest filled and the lowest empty state are means over any states that are degenerate with them. Those within 0.3 eV can differ, since a flatter band nearby can outweigh that state.", "The rest of the states lies in shells that aren't named, such as most elements' outer s, or in no orbital, as between the atoms. Most metals' empty p shells aren't projected on, so their neighbours' counts and shares take in part of that weight.", "These states are calculated without spin–orbit coupling, which would split Br 4p and Rb 4p.", "The remaining notes are on the crystal's structure and ground state.", "In our tests on five chlorides and bromides, the gap in r²SCAN with a U was up to 1.5 eV too narrow.", "r²SCAN+U+rVV10 can choose the wrong magnetic order, or give one to a crystal that really has none."], "caution": "The crystal's structure or ground state is in some doubt; see the notes after the results.", "structure": {"cell": {"a": 6.478, "c": 7.705}, "sites": [["Rb", "1a", 0, 0, 0], ["Ni", "1d", "1/3", "2/3", 0.5], ["Rh", "1f", "2/3", "1/3", 0.5], ["Br", "6l", 0.3642, 0.0068, 0.3152]], "relaxed_in": "r²SCAN+U+rVV10 (U = 2.4 eV on Ni)", "starting_structure": "a calculated one from the Alexandria database"}, "values": {"filled_shells": {"Rb 4p": {"electrons_per_atom": 6.0, "centre_eV": -10.0, "lower_mark_eV": -10.0, "upper_mark_eV": -9.9}, "Ni 3d": {"electrons_per_atom": 8.3, "centre_eV": -3.61, "lower_mark_eV": -5.4, "upper_mark_eV": -1.9}, "Rh 4d": {"electrons_per_atom": 7.8, "centre_eV": -1.91, "lower_mark_eV": -4.1, "upper_mark_eV": -0.1}, "Br 4p": {"electrons_per_atom": 5.4, "centre_eV": -2.23, "lower_mark_eV": -4.3, "upper_mark_eV": -0.5}}, "shares_within_0.3_eV_of_the_valence_band_top_percent": {"Br 4p": 50, "Rh 4d": 48, "Ni 3d": 1, "the rest": 1}, "shares_within_0.3_eV_of_the_conduction_band_bottom_percent": {"Rh 4d": 47, "Br 4p": 45, "Ni 3d": 2, "the rest": 6}, "shares_of_the_highest_filled_state_percent": {"Br 4p": 57, "Rh 4d": 42, "the rest": 1}, "shares_of_the_lowest_empty_state_percent": {"Rh 4d": 49, "Br 4p": 44, "the rest": 7}, "other_spins_edge_below_the_valence_band_top_eV": 0.01, "other_spins_edge_above_the_conduction_band_bottom_eV": 0.02, "top_and_bottom_have_opposite_spins": true}, "ground_state": {"method": "r²SCAN+U+rVV10", "program": "our DFT code", "energy_above_hull_meV_per_atom": 52, "magnetic_order": "ferromagnetic", "kind_of_order_is_decided_in_this_method": false}, "notes_on_the_results": {"notes": ["The highest energy at which Rb 4p holds most of the states is −9.90 eV, and the next band begins 4.45 eV above that.", "The remaining notes are on the crystal's structure and ground state.", "The magnetic order is undecided, since the lowest states are too close to rank with confidence."]}, "run_times": {"this_property": ["Our DFT code, r²SCAN+U+rVV10 single point with density of states (9 atoms, 100 k-points, 800-point k-mesh for the density of states, spin-polarised): 68 s on 16 vCPUs (Intel Xeon)."]}}